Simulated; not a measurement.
{"material": "amorphous SiO₂/largely crystalline HfO₂ with an oxide layer of 75% In and 25% Lu", "family": "dipole layers between amorphous silica and largely crystalline hafnia", "design": {"dopant": "In", "codopant": "Lu", "share": 25}, "added_cations_1e14_per_cm2": {"In": 5.44, "Lu": 1.81}, "method": "Learned potentials made this structure. NEP89 quenched the two films, and PET-MAD relaxed them, and then, with every mass set to 25 u, melted the middle of the stack at 5000 K, held it at 3200 K for 4.5 ps, cooled it to 1400 K in 9 ps and then to 100 K, and relaxed it. r²SCAN at 500 eV (PAW, Γ point, dipole correction) then relaxed it for up to 12 steps, towards 0.12 eV/Å. Atoms tagged 0 stayed where the potentials put them, and those tagged 2 moved as one body. The undoped stacks' and crystalline oxides' values were calculated beforehand in the DFT code, with the same PAW files. A threshold shift is the vacuum step of a blank, which is the same stack with a layer of HfO₂, less this stack's.", "check_against_measurements": "This method missed its check: for six elements, differences between mean shifts were 0.32 V off, where 0.25 was allowed and predicting no change gives 0.44. That supports a large change's direction, and not its size. The other quantities are unchecked. No measured shift was compared for In. No measured shift was compared for Lu.", "limits": "There is no silicon channel, gate metal or fixed charge, and the layer was put at the interface by hand. The potentials have no explicit long-range electrostatics. PET-MAD's energies favour large dipoles more than r²SCAN's do, so it probably exaggerates differences between layers. The slab's free faces can set its gap. The melt's height is fixed by an assumed volume for each oxide, which the added thickness mostly repeats.", "note": "This is one small glass. Its step scatters from glass to glass by 0.6 to 1.2 V, depending on the layer, so only the mean of many is a prediction. A state's shares are as the DFT code divides it among the atoms, and another division would give other shares.", "zero_of_the_shifts": "The blank only adds HfO₂ to HfO₂, which should shift nothing, yet its vacuum step lies 0.26 ± 0.05 V from that of the stack with no layer, for an unknown cause. So the zero of these shifts is unsure by about that much, and those from the blank were mostly more negative than the measured ones. This layer's mean shift is negative from the blank and positive from the stack with no layer, so the calculation doesn't show which way it moves a threshold.", "threshold_shift_of_all_cells_V": {"mean": -0.205, "standard_error": 0.072, "cells": 127, "mean_from_the_stack_with_no_layer": 0.057}, "r2SCAN": {"vacuum_step_hafnia_less_silica_eV": -1.663, "slab_gap_eV": 2.685, "highest_filled_state_shares": {"Si": 0.0, "O": 0.88, "Hf": 0.01, "In": 0.02, "Lu": 0.08}, "lowest_empty_state_shares": {"Si": 0.02, "O": 0.54, "Hf": 0.06, "In": 0.37, "Lu": 0.01}, "threshold_shift_V": 0.503, "largest_force_left_eV_per_angstrom": 0.095, "dopants": {"In": {"effective_coordination_number": 4.85, "oxygen_bond_angstrom": 2.127, "share_of_its_oxygens_on_Si": 0.35, "share_of_its_oxygens_on_Hf": 0.61}, "Lu": {"effective_coordination_number": 4.61, "oxygen_bond_angstrom": 2.149, "share_of_its_oxygens_on_Si": 0.6, "share_of_its_oxygens_on_Hf": 0.3}}, "Si_O_Si_bridges": 43, "oxygens_on_one_Si": 10, "O_O_bonds": 0}, "structure_from_the_learned_potentials": {"cell_angstrom": [10.5, 10.5, 30.0], "elements": "Si Si O O Si O Si O Si Si O O O O O O Si O O Si O O Si O O O O O Si O O O O Si O O Si Si O O Si O Si Si O O Si Si O O O O O O Si O O O O O O O Si O O Si O Si Si O O Si O O O O O O Hf O Hf O O O Hf O O O O O O O Hf O O Hf O O O Hf O Hf Hf Hf Hf O Hf O Hf Hf O Hf O O O O O Hf O O Hf Hf O O Hf Hf O O O O O O O O O Hf Hf O O O Hf O Hf Hf In O O O O O Lu O In Lu O O In In O O O In In O", "tags": "01010000111000011101111001001111111001100001110001010110001110011110111022211112211121111122122211112122122121122121211221212111121112221121111211111111111111111111", "positions_angstrom": [[4.026, 0.804, 6.439], [8.533, 4.214, 13.534], [7.85, 9.579, 5.593], [7.971, 6.356, 10.259], [6.425, 9.243, 6.35], [7.815, 1.216, 8.806], [9.622, 6.257, 6.268], [5.628, 2.714, 9.086], [4.591, 7.107, 12.554], [2.74, 2.5, 10.8], [1.326, 5.516, 11.941], [0.784, 2.546, 5.748], [5.471, 4.987, 5.799], [0.204, 5.222, 5.568], [9.85, 6.064, 7.887], [6.068, 7.191, 11.905], [7.182, 2.521, 9.49], [1.911, 10.004, 9.919], [6.724, 6.075, 7.86], [7.139, 5.4, 9.255], [10.395, 4.424, 10.075], [3.554, 3.874, 10.491], [0.502, 4.2, 11.575], [9.876, 7.841, 5.921], [8.093, 5.905, 5.758], [4.267, 8.614, 13.164], [2.8, 4.302, 5.687], [1.184, 4.244, 7.76], [7.6, 6.739, 11.802], [7.338, 2.316, 11.085], [1.616, 6.253, 9.422], [2.137, 2.078, 9.364], [10.106, 1.274, 14.676], [4.703, 4.029, 9.38], [5.717, 5.125, 9.994], [3.598, 0.368, 7.972], [8.024, 10.09, 8.716], [1.986, 6.618, 10.976], [4.61, 6.209, 13.918], [4.524, 2.376, 6.283], [1.084, 0.961, 6.051], [5.212, 10.276, 5.966], [9.383, 9.387, 6.162], [8.665, 9.525, 11.627], [9.956, 3.911, 12.786], [3.632, 1.352, 11.371], [1.238, 4.073, 6.149], [2.177, 0.593, 8.761], [4.113, 4.438, 7.94], [5.79, 1.203, 13.089], [6.049, 7.687, 5.952], [3.553, 6.762, 11.349], [2.629, 0.649, 5.57], [7.932, 9.49, 10.193], [7.179, 1.569, 12.501], [6.734, 9.429, 7.953], [9.28, 9.691, 7.768], [1.032, 0.646, 7.639], [7.864, 3.94, 9.043], [1.424, 2.866, 11.712], [1.211, 7.966, 11.332], [10.432, 10.447, 5.47], [4.257, 4.004, 6.382], [8.065, 0.186, 12.586], [7.824, 5.406, 12.712], [1.198, 9.558, 11.307], [10.157, 10.013, 11.317], [0.467, 5.274, 8.78], [1.27, 7.436, 16.159], [8.518, 8.023, 12.24], [1.823, 10.124, 12.677], [6.55, 6.152, 6.266], [5.477, 9.863, 23.719], [7.943, 8.444, 22.376], [2.928, 9.987, 23.832], [2.682, 3.061, 20.182], [0.3, 1.473, 18.587], [0.292, 1.262, 21.866], [1.798, 3.004, 18.124], [10.45, 10.014, 23.875], [9.779, 1.44, 23.522], [0.453, 6.093, 16.636], [0.142, 4.366, 18.846], [8.667, 4.521, 15.071], [9.546, 4.778, 23.389], [9.971, 6.77, 19.577], [4.872, 6.54, 19.284], [8.534, 2.794, 20.014], [9.894, 9.636, 18.982], [0.131, 4.846, 21.658], [3.039, 6.644, 23.76], [7.967, 4.592, 22.205], [1.284, 10.134, 18.419], [0.542, 3.103, 23.668], [8.412, 6.47, 23.85], [6.699, 10.048, 22.149], [2.784, 1.209, 14.59], [5.463, 1.104, 18.201], [5.28, 5.085, 21.682], [1.113, 6.235, 18.65], [5.507, 1.388, 21.913], [4.004, 8.385, 19.979], [4.182, 8.326, 23.27], [1.872, 3.099, 22.143], [3.734, 1.004, 16.453], [2.695, 8.353, 21.856], [1.584, 10.05, 22.226], [7.822, 10.29, 20.326], [4.234, 1.14, 23.523], [8.839, 1.102, 18.921], [0.154, 8.287, 21.797], [9.604, 8.119, 23.427], [0.352, 6.53, 23.731], [5.406, 8.04, 21.589], [2.772, 4.892, 21.915], [2.684, 4.894, 18.268], [5.76, 1.83, 24.53], [3.94, 4.903, 19.977], [7.952, 0.122, 17.169], [8.63, 3.05, 24.231], [6.908, 6.418, 22.332], [8.947, 4.765, 20.073], [8.018, 0.96, 22.801], [2.883, 1.174, 18.445], [4.302, 5.027, 23.424], [6.245, 3.114, 17.546], [4.875, 10.126, 20.58], [2.163, 9.767, 20.129], [7.755, 6.495, 20.527], [3.458, 3.104, 23.593], [1.997, 10.368, 16.526], [2.426, 6.654, 20.155], [5.532, 4.817, 16.822], [5.53, 6.856, 23.706], [2.712, 1.235, 22.001], [1.665, 6.554, 22.161], [4.329, 1.45, 19.912], [3.4, 2.956, 16.714], [5.99, 4.383, 24.21], [4.369, 9.062, 18.19], [6.189, 9.605, 17.406], [7.837, 2.69, 13.548], [8.661, 8.364, 19.969], [6.819, 2.897, 23.291], [9.527, 4.393, 16.893], [0.7, 3.233, 16.469], [8.3, 2.601, 17.366], [2.421, 4.181, 14.143], [5.168, 3.351, 19.404], [7.931, 4.999, 18.254], [3.973, 0.288, 13.059], [7.276, 8.263, 18.584], [8.111, 1.542, 15.522], [3.654, 4.908, 15.528], [6.049, 2.11, 15.876], [4.971, 10.057, 15.697], [1.137, 2.76, 14.462], [4.503, 8.034, 15.196], [6.179, 7.818, 16.336], [1.391, 8.091, 17.705], [0.56, 8.303, 15.042], [6.426, 6.418, 17.872], [1.003, 10.235, 14.628], [2.811, 6.964, 15.835]]}, "structure_after_r2SCAN": {"cell_angstrom": [10.5, 10.5, 30.0], "elements": "Si Si O O Si O Si O Si Si O O O O O O Si O O Si O O Si O O O O O Si O O O O Si O O Si Si O O Si O Si Si O O Si Si O O O O O O Si O O O O O O O Si O O Si O Si Si O O Si O O O O O O Hf O Hf O O O Hf O O O O O O O Hf O O Hf O O O Hf O Hf Hf Hf Hf O Hf O Hf Hf O Hf O O O O O Hf O O Hf Hf O O Hf Hf O O O O O O O O O Hf Hf O O O Hf O Hf Hf In O O O O O Lu O In Lu O O In In O O O In In O", "tags": "01010000111000011101111001001111111001100001110001010110001110011110111022211112211121111122122211112122122121122121211221212111121112221121111211111111111111111111", "positions_angstrom": [[4.026, 0.804, 6.439], [8.57, 4.267, 13.525], [7.85, 9.579, 5.593], [7.987, 6.353, 10.266], [6.425, 9.243, 6.35], [7.815, 1.216, 8.806], [9.622, 6.257, 6.268], [5.628, 2.714, 9.086], [4.622, 7.219, 12.559], [2.749, 2.532, 10.787], [1.351, 5.554, 11.922], [0.784, 2.546, 5.748], [5.471, 4.987, 5.799], [0.204, 5.222, 5.568], [9.85, 6.064, 7.887], [6.091, 7.238, 11.89], [7.187, 2.527, 9.481], [1.935, 10.016, 9.933], [6.724, 6.075, 7.86], [7.147, 5.405, 9.254], [10.408, 4.426, 10.076], [3.546, 3.908, 10.468], [0.534, 4.238, 11.566], [9.876, 7.841, 5.921], [8.093, 5.905, 5.758], [4.341, 8.752, 13.13], [2.8, 4.302, 5.687], [1.184, 4.244, 7.76], [7.619, 6.773, 11.8], [7.359, 2.341, 11.075], [1.604, 6.283, 9.428], [2.121, 2.076, 9.375], [10.157, 1.51, 14.746], [4.713, 4.037, 9.374], [5.729, 5.128, 9.996], [3.598, 0.368, 7.972], [8.024, 10.09, 8.716], [2.012, 6.664, 10.975], [4.649, 6.391, 13.968], [4.524, 2.376, 6.283], [1.084, 0.961, 6.051], [5.212, 10.276, 5.966], [9.383, 9.387, 6.162], [8.693, 9.548, 11.624], [10.0, 4.003, 12.794], [3.676, 1.411, 11.358], [1.238, 4.073, 6.149], [2.177, 0.593, 8.761], [4.113, 4.438, 7.94], [5.838, 1.284, 13.115], [6.049, 7.687, 5.952], [3.576, 6.822, 11.377], [2.629, 0.649, 5.57], [7.959, 9.489, 10.192], [7.227, 1.606, 12.496], [6.734, 9.429, 7.953], [9.28, 9.691, 7.768], [1.032, 0.646, 7.639], [7.87, 3.946, 9.031], [1.462, 2.913, 11.734], [1.261, 8.012, 11.381], [10.432, 10.447, 5.47], [4.257, 4.004, 6.382], [8.088, 0.212, 12.573], [7.83, 5.462, 12.747], [1.231, 9.604, 11.338], [10.185, 10.038, 11.326], [0.467, 5.274, 8.78], [1.298, 7.707, 16.201], [8.548, 8.047, 12.242], [1.849, 10.219, 12.696], [6.55, 6.152, 6.266], [5.55, 10.172, 23.762], [8.016, 8.753, 22.419], [3.0, 10.296, 23.875], [2.742, 3.36, 20.222], [0.357, 1.765, 18.648], [0.359, 1.573, 21.911], [1.844, 3.282, 18.173], [10.523, 10.324, 23.918], [9.852, 1.749, 23.565], [0.479, 6.367, 16.692], [0.207, 4.664, 18.906], [8.722, 4.487, 15.086], [9.619, 5.087, 23.432], [10.041, 7.081, 19.644], [4.934, 6.828, 19.334], [8.584, 3.1, 20.074], [9.93, 9.935, 19.008], [0.2, 5.164, 21.702], [3.111, 6.954, 23.802], [8.04, 4.901, 22.248], [1.323, 10.42, 18.462], [0.615, 3.412, 23.711], [8.485, 6.779, 23.893], [6.771, 10.358, 22.192], [2.804, 1.436, 14.595], [5.522, 1.375, 18.24], [5.355, 5.375, 21.728], [1.17, 6.528, 18.707], [5.58, 1.697, 21.956], [4.068, 8.671, 20.022], [4.255, 8.636, 23.313], [1.945, 3.408, 22.186], [3.746, 1.262, 16.463], [2.768, 8.663, 21.899], [1.656, 10.359, 22.268], [7.87, 10.589, 20.368], [4.307, 1.449, 23.566], [8.895, 1.399, 18.965], [0.23, 8.592, 21.85], [9.677, 8.428, 23.47], [0.425, 6.839, 23.774], [5.469, 8.334, 21.634], [2.845, 5.201, 21.958], [2.748, 5.184, 18.299], [5.832, 2.14, 24.573], [4.006, 5.188, 20.012], [8.002, 0.404, 17.2], [8.702, 3.359, 24.274], [6.981, 6.728, 22.375], [9.006, 5.068, 20.122], [8.091, 1.269, 22.844], [2.934, 1.444, 18.473], [4.374, 5.336, 23.467], [6.3, 3.387, 17.583], [4.93, 10.422, 20.617], [2.205, 10.071, 20.173], [7.809, 6.799, 20.561], [3.531, 3.413, 23.636], [2.0, 10.657, 16.558], [2.488, 6.956, 20.198], [5.582, 5.096, 16.887], [5.603, 7.165, 23.749], [2.785, 1.545, 22.044], [1.738, 6.863, 22.204], [4.382, 1.728, 19.934], [3.43, 3.212, 16.744], [6.063, 4.692, 24.253], [4.427, 9.359, 18.24], [6.234, 9.899, 17.413], [7.89, 2.746, 13.516], [8.706, 8.665, 19.998], [6.892, 3.206, 23.334], [9.576, 4.681, 16.932], [0.744, 3.512, 16.53], [8.351, 2.88, 17.445], [2.432, 4.445, 14.227], [5.223, 3.636, 19.441], [8.011, 5.314, 18.286], [3.993, 0.418, 13.093], [7.31, 8.568, 18.619], [8.171, 1.832, 15.572], [3.678, 5.161, 15.61], [6.105, 2.395, 15.92], [4.978, 10.302, 15.707], [1.167, 3.0, 14.525], [4.58, 8.251, 15.187], [6.244, 8.094, 16.351], [1.433, 8.365, 17.746], [0.542, 8.562, 15.109], [6.481, 6.715, 17.906], [1.032, 10.462, 14.64], [2.837, 7.253, 15.854]]}, "run_times": ["melt and quench of 2 cells with the learned potential PET-MAD, 64 runs (164 atoms): 2,206 to 5,253 s each on 4 vCPUs (AMD EPYC, Intel Xeon).", "r²SCAN relaxation, 128 runs (164 atoms): 121 to 874 s each on 16 vCPUs (AMD EPYC, Intel Xeon).", "HSE06 single point, 4 runs (164 atoms): 380 to 559 s each on 16 vCPUs (AMD EPYC)."]}